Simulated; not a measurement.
{"fragment": "RhCl3", "formula": "RhCl3", "covered_by": "Cl*, 12 in the cell, or 7.6 a nm²", "face": "MnP-type RhSi(011)", "about": "Part of a network of reactions for the thermal atomic layer deposition of RhSi on itself. The slab was cut from the crystal at rev-vdW-DF2's lattice (a = 5.570, b = 3.107, c = 6.393 Å), and is 7.0 Å thick, with its lowest 50% of atoms held and Si outermost. In rev-vdW-DF2 it had the lowest surface energy of 38 endings of 9 low-index faces that aren't polar, each in its smallest cell, at chemical potentials midway between those of the film's equilibria with its two neighbouring solids. In rev-vdW-DF2's tests of this slab with Cl, CO and an adatom, a finer k-mesh than the energies' moved an energy of adsorption by up to 0.02 eV (1.2%), and more held layers by 0.05 eV (3.8%), where the percentages are of those energies' mean size. The film is taken to be this form of the crystal, though it may grow in another, or be amorphous.", "method": "Plane-wave PAW DFT in our DFT code. rev-vdW-DF2 made the structures and vibrations, from starts that learned potentials proposed, and r²SCAN+rVV10, optB88-vdW and RPBE are single points on those structures. optB88-vdW is close kin to rev-vdW-DF2, so their agreement shows little. RPBE has no dispersion, so it binds large fragments too weakly, to the slab and to each other. A star marks what is adsorbed. Energies are electronic, with no zero-point energy unless they say so. PET-MAD ran with D3 dispersion. The slab is Rh48Si48, with its lowest 48 atoms held, in a cell of 1.58 nm² by 25 Å, with a dipole correction. Its k-mesh is 2×2 shifted for structures and 2×2 shifted for energies, which are extrapolated from a Gaussian smearing of 0.2 eV. Each energy had a search for lower electronic states. rev-vdW-DF2's also tested for a magnet, and the other methods have spin only where it found one. In a bond or a structure the slab's atoms are marked (s) and the layer's (l), and z is from the slab's highest atom under the layer alone. Atoms count as bonded within 1.22 times the sum of their covalent radii plus 0.1 Å, and hollows of different stacking aren't told apart. Wavenumbers are with the slab held still, so by the reduced mass the stretch of a bond to one of its atoms is too low, by up to about half where that atom is much the lighter. The layer is held still too, so the stretch of a heavy atom's bond to one of its light atoms can be several times too low. The layer's copies are spectators, and whatever the equation names is added to them. Every structure has that same count, which stay whole on the slab but are arranged anew, and its energy is taken against the layer alone, as its own search arranged it, which needn't be the lowest way. What is added can squeeze the spectators into the rest of a small cell, which can cost more than on a wide face at this coverage. Only a metal atom that is added, bare or in a complex, may bond to spectators, and not if one of its ligands is their like. Any other bond to one counts as another species, and so as another step. Whether such a layer would form, or last at a process's temperature, isn't tested here.", "the_layer_alone_in_rev-vdW-DF2": {"copies_by_their_bonds": {"Cl to 1 Si": 8, "Cl to 2 Rh": 4}}, "known_errors": ["Against 9 binding energies of H, O and small molecules on Ru, Rh and Ir, derived from measurements, the mean absolute error was 0.33 eV (29% of the mean size) in rev-vdW-DF2, 0.49 (43%) in r²SCAN+rVV10, 0.33 (29%) in optB88-vdW and 0.29 (25%) in RPBE. In rev-vdW-DF2, all of them were too strong. RPBE's error is mostly that of NH₃ and two alkanes, which it binds too weakly or not at all. In rev-vdW-DF2, 7 differences between them of over 0.2 eV (0.61 on average) were 25% off, and 100% had the right sign. So rev-vdW-DF2 missed our pass mark (0.2 eV and 25%, with differences under 50% off and 85% right in sign). Trends between faces are barely tested. No measured case had a halogen, a precursor or a large ligand, or was on Mo or a compound.", "In all 26 whole reactions that were checked against tabulated enthalpies (of metal halides, carbonyls and RuO₄), all four methods put the way from the gaseous precursor to the film too far uphill, by a mean 1.6 to 1.9 eV a molecule (47% to 57% of the mean size). Their spread doesn't show this error, and how it's shared among the steps is unknown.", "That check is of clean faces. Among spectators only two values were checked, water's binding among O on Ru and CO's barrier to burning among O on Rh (with 0.44 of a layer, against the measured 0.5), and the mean absolute error was 0.18 eV (20% of the mean size) in rev-vdW-DF2, 0.33 (37%) in r²SCAN+rVV10, 0.18 (21%) in optB88-vdW and 0.27 (30%) in RPBE. These are too few for a pass.", "A lower arrangement may exist. A fragment that is no step's reactant has seldom had such a start.", "Of 161 random states and tops on covered faces, a search twice as long from another seed found one lower by over 0.1 eV for 29 (18%), by 1.12 eV at most, and only a higher one for 25. It found one for 1 of the 2 that had none.", "In 14 random cases with no spin in the narrower cells, VASP's r²SCAN+rVV10 gave the saddles' heights over their two ends within 0.008 eV of this program's on average (1.0% of their mean size), and 0.04 eV at worst."], "search": "The learned potential PET-MAD relaxed 56 starts, and then 32 changes to the lowest. The starts brought the free molecule down onto the layer or into a hole in it, or took its poses from the clean face, so a lower form may lie behind a barrier. Some were set aside, as it bonded to a spectator (24 starts); it broke up (1 start). Another learned potential relaxed the lowest again. DFT relaxed 5 of the proposed structures.", "reaction": "RhCl3(g) → RhCl3*", "its_energy_eV": {"covered": {"rev-vdW-DF2": -2.71, "r²SCAN+rVV10": -2.75, "optB88-vdW": -2.56, "RPBE": 0.23, "range": "2.98 eV, 144% of their mean size (0.19 eV without RPBE)", "signs": "differ, but only by RPBE's"}, "clean": {"rev-vdW-DF2": -4.79, "r²SCAN+rVV10": -4.97, "optB88-vdW": -4.83, "RPBE": -3.38}}, "rise_from_the_clean_face_eV": {"rev-vdW-DF2": 2.08, "r²SCAN+rVV10": 2.22, "optB88-vdW": 2.28, "RPBE": 3.61, "range": "1.53 eV, 60% of their mean size (0.20 eV without RPBE)", "signs": "agree"}, "in_rev-vdW-DF2": {"bonded": "Rh to 2 Rh and 2 Si; Cl to 1 Rh (×2); Cl to 1 Si", "bonded_on_the_clean_face": "Rh to 2 Rh and 2 Si; Cl to 1 Rh (×2); Cl to 1 Si", "bonds_to_the_slab_Å": {"Rh1–Si(s)": [2.22, 2.57], "Rh1–Rh(s)": [2.72, 2.87], "Cl2–Rh(s)": [2.6], "Cl3–Si(s)": [2.17], "Cl4–Rh(s)": [2.54]}, "own_bonds_Å": {"Rh1–Cl2": 2.31, "Rh1–Cl3": 2.56, "Rh1–Cl4": 2.38}, "bader_charge_e": -1.43, "bader_charges_e": {"Rh1": -0.04, "Cl2": -0.39, "Cl3": -0.61, "Cl4": -0.4}, "work_function_eV": {"the_layer_alone": 6.03, "with_it": 5.99}, "to_the_nearest_spectators_Å": ["Cl3–Cl(l) 3.20", "Cl3–Cl(l) 3.28", "Cl4–Cl(l) 3.31"], "structure_Å": "Rh1 0.00 0.00 1.39; Cl2 1.98 -1.19 1.53; Cl3 0.90 2.24 2.25; Cl4 -2.12 1.02 1.76; Rh(s) 0.97 0.07 -1.15; Rh(s) -1.58 1.12 -0.72; Si(s) -0.98 -1.24 -0.16; Si(s) 0.50 2.17 0.12; Rh(s) 3.07 -1.87 -0.73; Cl(l) -0.69 4.75 1.06; Cl(l) 2.69 4.98 2.07; Cl(l) -4.50 -1.18 1.03"}, "doubts": ["Some of these results are doubtful; see the notes after them."], "notes_on_the_results": {"doubts": ["In rev-vdW-DF2 1 of 5 starts of RhCl3* didn't stay as they were. The lowest of those bonded to a spectator, or changed or pushed off one, 0.13 eV above the given state.", "In rev-vdW-DF2 1 of 5 starts of RhCl3* on the clean face didn't stay as they were. The lowest of those became RhCl2* + Cl*, 0.15 eV below the given state, which may be short-lived.", "On PET-MAD 79 of 112 starts of RhCl3* on the clean face broke up, so it may split as it lands. Its state is only the lowest that stayed whole."]}, "run_times": ["a search for a fragment's layers with the learned potential PET-MAD (116 atoms): 2,883 s on 16 vCPUs (AMD EPYC).", "anneals by molecular dynamics, and relaxations with a learned potential, and not DFT (108 atoms): 26 s on one shared H100.", "relaxations with a learned potential, and not DFT, 2 runs (108 to 112 atoms): 1 s each on one shared H100.", "rev-vdW-DF2 relaxation of a slab in our DFT code, 10 runs (108 to 112 atoms): 94 to 421 s each on 16 vCPUs (AMD EPYC, Intel Xeon).", "rev-vdW-DF2 single point on a slab in our DFT code, with a search for lower electronic states, 8 runs (108 to 112 atoms): 34 to 1,532 s each on 16 vCPUs (AMD EPYC, Intel Xeon).", "a search for a fragment's poses with the learned potential PET-MAD (100 atoms): 780 s on 16 vCPUs (AMD EPYC).", "a search for a fragment's poses among spectators with the learned potential PET-MAD (112 atoms): 513 s on 16 vCPUs (AMD EPYC).", "r²SCAN+rVV10 single point on a slab in our DFT code, with a search for lower electronic states, 4 runs (108 to 112 atoms): 192 to 5,818 s each on 16 vCPUs (AMD EPYC, Intel Xeon).", "optB88-vdW single point on a slab in our DFT code, with a search for lower electronic states, 4 runs (108 to 112 atoms): 28 to 435 s each on 16 vCPUs (AMD EPYC, Intel Xeon).", "RPBE single point on a slab in our DFT code, with a search for lower electronic states, 4 runs (108 to 112 atoms): 33 to 288 s each on 16 vCPUs (AMD EPYC, Intel Xeon).", "rev-vdW-DF2 force constants of an adsorbate by finite differences in our DFT code (112 atoms): 572 s on 16 vCPUs (AMD EPYC).", "rev-vdW-DF2 relaxation with a molecule's height held in our DFT code, with the learned potential PET-MAD choosing the steps (112 atoms): 1,569 s on 16 vCPUs (Intel Xeon)."]}